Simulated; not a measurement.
{"subject": "A step of wet etching: the Si–Si bond of SiH₂(NH₂)–SiH₃, attacked in water by F⁻, with 3 further water molecules", "context": "The cluster is a free molecule that stands for one site of silicon-rich nitride, with no lattice to hold it. The etchant is met in ammonium fluoride and buffered HF. Clusters and etchants are crossed systematically, so this needn't be a workable etch, and one step's rate isn't a film's etch rate.", "cluster_smiles": "N[SiH2:1][SiH3:2]", "etchant_smiles": "[F-:3]", "numbered_atoms": "1 is the centre, 2 leaves it, and 3 or an atom like it attacks. Protons on N, O, S and halogens are free to move, so the names are of the starting forms.", "total_charge": -1, "method": {"search": "A learned potential (OrbMol-v2), with a correction for the solvent that we fitted to DFT, searched at random for the complexes, intermediates and saddles, with protons passing directly or by way of the other molecules. It kept only paths on which the named etchant breaks the named bond, though a water may bind the centre too, and which leave the cluster's other bonds whole. So an attack by another of the molecules, on another bond or on a capping group may be faster. Most of that search ran on a quicker network that we taught to copy the potential, which then refined the lowest. All structures are closed shells, so no path by way of radicals, or of the solid's own electrons and holes, was searched.", "structures_and_vibrations": "B3LYP-D4 in PySCF, in a C-PCM continuum of water with SMD's radii (but at least 2 Å for metals), then converged the lowest candidates, followed each saddle downhill to both its ends by relaxations in short steps, and gave the vibrations, by differences of its forces. Its basis is def2-SVP on H to F, and def2-TZVP on heavier atoms without the main groups' f functions, with diffuse functions on N, chalcogens and halogens. Every structure, vibration and energy here is from DFT or beyond. ", "energies": "Final energies are single points by PySCF, in the def2-TZVPD basis with density fitting, in SMD's continuum of water at 25 °C, with SMD18's radii for Br and I and at least 2 Å for each metal. Elements past Kr have def2's scalar-relativistic core potentials, and there is no other relativity, no spin–orbit coupling and no counterpoise correction. The second continuum is C-PCM, with 1.2 times the van der Waals radii (1.32 Å for H, and at least 2.4 Å for metals) and no surface tensions. The values in a vacuum are on the same structures. There most ions with two or more negative charges don't bind their last electrons, which only the basis holds in. CCSD(T) is a composite estimate of its basis limit in a vacuum, with ωB97M-V's solvation energy added: Hartree–Fock in quadruple zeta, MP2's correlation extrapolated from triple and quadruple zeta (both by PySCF), and Psi4's DLPNO-CCSD(T) less its local MP2 in triple zeta, with its normal cut-offs, but for a tight one on pairs and looser ones on triples. The bases are jun-cc-pV(n+d)Z for H, B to F and Al to Cl, cc-pwCVnZ for the d block, and aug-cc-pwCVnZ less its highest diffuse shell for the heavier p block, with core potentials from Cu on. The d block's outer cores and the heavier p block's d shells are correlated, and other cores are frozen. On 14 small reactions of ours, the local approximation was 0.014 eV (0.6% of their mean size) from canonical CCSD(T) on average, and at most 0.04 eV (3%), and bound every complex a little too weakly. ωB97M-V was repeated in def2-QZVPPD, as a check of the basis. Psi4 repeated ωB97M-V as a second code, with PCMSolver's IEF-PCM on the same spheres, in the median of five tilings. It began from PySCF's orbitals in a small basis, and took from PySCF SMD's surface tensions and any core potentials' integrals.", "charges_and_bond_orders": "Charges, Wiberg's bond orders (both in intrinsic atomic orbitals) and frontier levels are ωB97M-V's in SMD. Atoms are numbered by their lines in that point's own structure, and angles are in degrees.", "free_energies": "A free energy adds to each method's energy the zero-point and thermal terms of a rigid rotor and harmonic oscillator, with Grimme's free-rotor entropy for soft modes, at 1 mol/L. Each state is the lowest arrangement that was found for it, with no symmetry number or entropy of conformers, so values are for one bond. Changes of conformer and of hydrogen bonds, the moves of protons away from an intermediate's centre or within the reactants' and products' complexes, and a metal's uptake of water are all taken to be fast.", "barriers_and_rates": "The barrier is the largest rise in free energy along the path, from the separate reactants, their complex, or any intermediate that is reached before that rise's top. B3LYP-D4, with estimated thermal terms, judges which minima off the path are so reached. But where such a minimum seemed deep enough to raise the barrier, and its way in lay within about 30 kJ/mol of that top, ωB97M-V at 25 °C settles it for all methods. Every method's barrier is along the path that is lowest by ωB97M-V, which needn't be its own lowest. Rates are Eyring's, with no tunnelling or recrossing. The continuum is that of pure water at 25 °C at every temperature, which is a rough stand-in for a hot or concentrated bath, and its own entropy is counted in the energy. Bringing molecules together costs a gas's entropy here, so a barrier from the separate reactants probably grows too fast with temperature, by roughly 15 kJ/mol in 100 K, and these rates give no reliable activation energy."}, "known_errors": "These calculations missed their check against measurements, in every method. On 31 measured rates of molecules in water, ωB97M-V's barriers are 13 kJ/mol (17%) off on average, which is over a hundredfold in rate. It orders 49 of 53 clearly different pairs of molecules' rates rightly, but its differences are about as far off as the measured ones are large. Against 19 etch rates of Si, Ge and their compounds, each taken as one site's barrier, it's 27 kJ/mol (30%) off, and orders only 16 of 21 clear pairs rightly, so it doesn't predict selectivities. Its 22 activation energies are 30 kJ/mol (51%) too low on average. No molecule tested an oxidation, fluoride's attack on Si, or any bond of Si or Ge but Si–O, and nothing tested HfO₂, ZrO₂, a low-k film or any III–V compound but AlN. For Si–Si and Si–H bonds, ωB97M-V's barriers are 4 kJ/mol (5%) off on average against five etch rates of silicon, in baths with no oxidant. In our own tests, three new searches in place of the one, with an earlier and less thorough way of following them up, moved 102 barriers by 4 kJ/mol (6%) on average, 13 of them by over 10, and by at most 26. Converging and vibrating the structures again in a triple-zeta basis on every atom moved 21 smaller cases' barriers by 1.2 kJ/mol (1.4%) on average, and by at most 4. The forces leave out the grid's response. Adding it, on a finer grid, moved 34 structures' free energies by 0.3 kJ/mol on average (0.4% of a typical barrier), and by at most 3.", "separate_reactants": {"about": "The zero of every level is the cluster alone at 1 mol/L, and the etchant together with its waters at 1 mol/L, each in the continuum.", "cluster": {"centre": "Si2", "centre's_charge": 0.8, "centre's_neighbours": [{"atoms": "Si2–Si3", "group": "SiH₃, which leaves", "length_ang": 2.358, "bond_order": 0.95, "charge": 0.33}, {"atoms": "Si2–N1", "group": "NH₂", "length_ang": 1.734, "bond_order": 0.85, "charge": -1.04, "hydrogen_bonds_accepted": 0, "angle_from_the_leaving_atom": 115}, {"atoms": "Si2–H6", "group": "H", "length_ang": 1.487, "bond_order": 0.93, "charge": -0.16, "angle_from_the_leaving_atom": 108}, {"atoms": "Si2–H7", "group": "H", "length_ang": 1.488, "bond_order": 0.93, "charge": -0.16, "angle_from_the_leaving_atom": 108}], "highest_filled_eV": -9.054, "lowest_empty_eV": 1.137}, "etchant_with_its_waters": {"molecules": "F⁻ + 3 H₂O", "highest_filled_eV": -11.043, "imaginary_modes_counted_as_real_per_cm": ["44i"]}}, "mechanism": "associative: the centre takes a new group, and the bond breaks afterwards", "lowest_path_found": [{"point": "the reactants' complex", "molecules": "Si₂H₇N + F⁻ + 3 H₂O", "free_energy_at_25_C_kJ_per_mol": {"ωB97M-V": 32.0, "PBE0-D3(BJ)": 29.1, "r²SCAN-D4": 29.0, "LC-ωPBE-D3(BJ)": 33.1, "CCSD(T)": 33.8, "ωB97M-V in C-PCM": 35.2}, "energy_without_thermal_terms_by_ωB97M-V_kJ_per_mol": -30.4, "centre": "Si2", "centre's_charge": 0.77, "centre's_neighbours": [{"atoms": "Si2–Si3", "group": "SiH₃, which leaves", "length_ang": 2.348, "bond_order": 0.99, "charge": 0.36}, {"atoms": "Si2–N1", "group": "NH₂", "length_ang": 1.738, "bond_order": 0.85, "charge": -1.01, "hydrogen_bonds_accepted": 1, "angle_from_the_leaving_atom": 109}, {"atoms": "Si2–H10", "group": "H", "length_ang": 1.487, "bond_order": 0.94, "charge": -0.15, "angle_from_the_leaving_atom": 110}, {"atoms": "Si2–H11", "group": "H", "length_ang": 1.495, "bond_order": 0.9, "charge": -0.18, "angle_from_the_leaving_atom": 108}]}, {"point": "saddle 1", "what": "Between the two ends of its descents, Si2–F4 forms.", "unstable_mode_per_cm": "109i", "that_mode_mostly_changes": ["Si2–F4"], "free_energy_at_25_C_kJ_per_mol": {"ωB97M-V": 46.6, "PBE0-D3(BJ)": 51.9, "r²SCAN-D4": 45.6, "LC-ωPBE-D3(BJ)": 55.4, "CCSD(T)": 52.1, "ωB97M-V in C-PCM": 42.4}, "energy_without_thermal_terms_by_ωB97M-V_kJ_per_mol": -17.1, "centre": "Si2", "centre's_charge": 0.87, "centre's_neighbours": [{"atoms": "Si2–Si3", "group": "SiH₃, which leaves", "length_ang": 2.397, "bond_order": 0.9, "charge": 0.26}, {"atoms": "Si2–N1", "group": "NH₂", "length_ang": 1.728, "bond_order": 0.85, "charge": -1.03, "hydrogen_bonds_accepted": 0, "angle_from_the_leaving_atom": 100}, {"atoms": "Si2–F4", "group": "F", "length_ang": 2.181, "bond_order": 0.18, "charge": -0.67, "hydrogen_bonds_accepted": 2, "angle_from_the_leaving_atom": 178}, {"atoms": "Si2–H10", "group": "H", "length_ang": 1.488, "bond_order": 0.87, "charge": -0.2, "angle_from_the_leaving_atom": 98}, {"atoms": "Si2–H11", "group": "H", "length_ang": 1.491, "bond_order": 0.86, "charge": -0.21, "angle_from_the_leaving_atom": 99}]}, {"point": "intermediate 1", "what": "an adduct", "molecules": "Si₂H₇NF⁻ + 3 H₂O", "free_energy_at_25_C_kJ_per_mol": {"ωB97M-V": 34.2, "PBE0-D3(BJ)": 38.4, "r²SCAN-D4": 32.5, "LC-ωPBE-D3(BJ)": 41.7, "CCSD(T)": 39.3, "ωB97M-V in C-PCM": 34.1}, "energy_without_thermal_terms_by_ωB97M-V_kJ_per_mol": -34.7, "centre": "Si2", "centre's_charge": 0.86, "centre's_neighbours": [{"atoms": "Si2–Si3", "group": "SiH₃, which leaves", "length_ang": 2.353, "bond_order": 0.95, "charge": 0.3}, {"atoms": "Si2–N1", "group": "NH₂", "length_ang": 1.765, "bond_order": 0.78, "charge": -0.98, "hydrogen_bonds_accepted": 1, "angle_from_the_leaving_atom": 121}, {"atoms": "Si2–F4", "group": "F", "length_ang": 1.957, "bond_order": 0.26, "charge": -0.65, "hydrogen_bonds_accepted": 2, "angle_from_the_leaving_atom": 89}, {"atoms": "Si2–H10", "group": "H", "length_ang": 1.495, "bond_order": 0.88, "charge": -0.2, "angle_from_the_leaving_atom": 116}, {"atoms": "Si2–H11", "group": "H", "length_ang": 1.548, "bond_order": 0.8, "charge": -0.28, "angle_from_the_leaving_atom": 92}]}, {"point": "saddle 2", "what": "Between the two ends of its descents, H8 moves from O7 to N1.", "unstable_mode_per_cm": "1058i", "that_mode_mostly_changes": ["N1–H8", "O7–H8"], "free_energy_at_25_C_kJ_per_mol": {"ωB97M-V": 50.7, "PBE0-D3(BJ)": 48.5, "r²SCAN-D4": 40.3, "LC-ωPBE-D3(BJ)": 53.1, "CCSD(T)": 59.5, "ωB97M-V in C-PCM": 47.8}, "energy_without_thermal_terms_by_ωB97M-V_kJ_per_mol": -13.3, "centre": "Si2", "centre's_charge": 0.86, "centre's_neighbours": [{"atoms": "Si2–Si3", "group": "SiH₃, which leaves", "length_ang": 2.358, "bond_order": 0.95, "charge": 0.31}, {"atoms": "Si2–N1", "group": "NH₂", "length_ang": 1.909, "bond_order": 0.55, "charge": -0.9, "hydrogen_bonds_accepted": 1, "angle_from_the_leaving_atom": 94}, {"atoms": "Si2–F4", "group": "F", "length_ang": 1.863, "bond_order": 0.34, "charge": -0.68, "hydrogen_bonds_accepted": 1, "angle_from_the_leaving_atom": 85}, {"atoms": "Si2–H10", "group": "H", "length_ang": 1.488, "bond_order": 0.9, "charge": -0.19, "angle_from_the_leaving_atom": 125}, {"atoms": "Si2–H11", "group": "H", "length_ang": 1.49, "bond_order": 0.91, "charge": -0.19, "angle_from_the_leaving_atom": 117}], "other_changing_bonds": [{"atoms": "N1–H8", "length_ang": 1.296, "bond_order": 0.45}, {"atoms": "O7–H8", "length_ang": 1.222, "bond_order": 0.43}]}, {"point": "intermediate 2", "what": "an adduct", "molecules": "Si₂H₈NF + OH⁻ + 2 H₂O", "free_energy_at_25_C_kJ_per_mol": {"ωB97M-V": 35.8, "PBE0-D3(BJ)": 35.1, "r²SCAN-D4": 30.7, "LC-ωPBE-D3(BJ)": 37.7, "CCSD(T)": 41.5, "ωB97M-V in C-PCM": 36.0}, "energy_without_thermal_terms_by_ωB97M-V_kJ_per_mol": -28.4, "centre": "Si2", "centre's_charge": 0.88, "centre's_neighbours": [{"atoms": "Si2–Si3", "group": "SiH₃, which leaves", "length_ang": 2.355, "bond_order": 0.95, "charge": 0.32}, {"atoms": "Si2–N1", "group": "NH₃", "length_ang": 2.041, "bond_order": 0.43, "charge": -0.79, "hydrogen_bonds_accepted": 0, "angle_from_the_leaving_atom": 91}, {"atoms": "Si2–F4", "group": "F", "length_ang": 1.758, "bond_order": 0.42, "charge": -0.69, "hydrogen_bonds_accepted": 0, "angle_from_the_leaving_atom": 90}, {"atoms": "Si2–H10", "group": "H", "length_ang": 1.487, "bond_order": 0.9, "charge": -0.19, "angle_from_the_leaving_atom": 120}, {"atoms": "Si2–H11", "group": "H", "length_ang": 1.485, "bond_order": 0.9, "charge": -0.19, "angle_from_the_leaving_atom": 121}]}, {"point": "saddle 3", "what": "Between the two ends of its descents, Si2–O7 forms.", "unstable_mode_per_cm": "149i", "that_mode_mostly_changes": ["Si2–O7"], "free_energy_at_25_C_kJ_per_mol": {"ωB97M-V": 66.8, "PBE0-D3(BJ)": 70.6, "r²SCAN-D4": 61.2, "LC-ωPBE-D3(BJ)": 74.3, "CCSD(T)": 78.3, "ωB97M-V in C-PCM": 62.3}, "energy_without_thermal_terms_by_ωB97M-V_kJ_per_mol": -6.4, "centre": "Si2", "centre's_charge": 0.92, "centre's_neighbours": [{"atoms": "Si2–Si3", "group": "SiH₃, which leaves", "length_ang": 2.357, "bond_order": 0.91, "charge": 0.3}, {"atoms": "Si2–N1", "group": "NH₃", "length_ang": 2.079, "bond_order": 0.4, "charge": -0.77, "hydrogen_bonds_accepted": 0, "angle_from_the_leaving_atom": 89}, {"atoms": "Si2–F4", "group": "F", "length_ang": 1.745, "bond_order": 0.44, "charge": -0.68, "hydrogen_bonds_accepted": 0, "angle_from_the_leaving_atom": 92}, {"atoms": "Si2–O7", "group": "OH", "length_ang": 2.459, "bond_order": 0.15, "charge": -0.91, "hydrogen_bonds_accepted": 2, "angle_from_the_leaving_atom": 77}, {"atoms": "Si2–H10", "group": "H", "length_ang": 1.488, "bond_order": 0.84, "charge": -0.23, "angle_from_the_leaving_atom": 152}, {"atoms": "Si2–H11", "group": "H", "length_ang": 1.513, "bond_order": 0.83, "charge": -0.25, "angle_from_the_leaving_atom": 104}]}, {"point": "intermediate 3", "what": "an adduct", "molecules": "Si₂H₉NOF⁻ + 2 H₂O", "free_energy_at_25_C_kJ_per_mol": {"ωB97M-V": 21.3, "PBE0-D3(BJ)": 28.0, "r²SCAN-D4": 18.6, "LC-ωPBE-D3(BJ)": 32.9, "CCSD(T)": 29.6, "ωB97M-V in C-PCM": 16.3}, "energy_without_thermal_terms_by_ωB97M-V_kJ_per_mol": -55.6, "centre": "Si2", "centre's_charge": 1.03, "centre's_neighbours": [{"atoms": "Si2–Si3", "group": "SiH₃, which leaves", "length_ang": 2.451, "bond_order": 0.8, "charge": 0.17}, {"atoms": "Si2–N1", "group": "NH₃", "length_ang": 2.083, "bond_order": 0.38, "charge": -0.75, "hydrogen_bonds_accepted": 0, "angle_from_the_leaving_atom": 89}, {"atoms": "Si2–F4", "group": "F", "length_ang": 1.832, "bond_order": 0.35, "charge": -0.66, "hydrogen_bonds_accepted": 1, "angle_from_the_leaving_atom": 173}, {"atoms": "Si2–O7", "group": "OH", "length_ang": 1.784, "bond_order": 0.54, "charge": -0.91, "hydrogen_bonds_accepted": 1, "angle_from_the_leaving_atom": 94}, {"atoms": "Si2–H10", "group": "H", "length_ang": 1.524, "bond_order": 0.75, "charge": -0.29, "angle_from_the_leaving_atom": 92}, {"atoms": "Si2–H11", "group": "H", "length_ang": 1.518, "bond_order": 0.75, "charge": -0.29, "angle_from_the_leaving_atom": 93}]}, {"point": "saddle 4", "what": "Between the two ends of its descents, Si2–Si3 breaks.", "unstable_mode_per_cm": "175i", "that_mode_mostly_changes": ["Si2–Si3"], "free_energy_at_25_C_kJ_per_mol": {"ωB97M-V": 41.1, "PBE0-D3(BJ)": 50.9, "r²SCAN-D4": 43.4, "LC-ωPBE-D3(BJ)": 64.1, "CCSD(T)": 51.9, "ωB97M-V in C-PCM": 35.1}, "energy_without_thermal_terms_by_ωB97M-V_kJ_per_mol": -34.4, "centre": "Si2", "centre's_charge": 1.22, "centre's_neighbours": [{"atoms": "Si2–Si3", "group": "SiH₃, which leaves", "length_ang": 2.989, "bond_order": 0.31, "charge": -0.21}, {"atoms": "Si2–N1", "group": "NH₃", "length_ang": 2.035, "bond_order": 0.41, "charge": -0.76, "hydrogen_bonds_accepted": 0, "angle_from_the_leaving_atom": 86}, {"atoms": "Si2–F4", "group": "F", "length_ang": 1.744, "bond_order": 0.45, "charge": -0.63, "hydrogen_bonds_accepted": 1, "angle_from_the_leaving_atom": 90}, {"atoms": "Si2–O7", "group": "OH", "length_ang": 1.721, "bond_order": 0.62, "charge": -0.9, "hydrogen_bonds_accepted": 1, "angle_from_the_leaving_atom": 85}, {"atoms": "Si2–H10", "group": "H", "length_ang": 1.494, "bond_order": 0.82, "charge": -0.24, "angle_from_the_leaving_atom": 173}, {"atoms": "Si2–H11", "group": "H", "length_ang": 1.494, "bond_order": 0.82, "charge": -0.22, "angle_from_the_leaving_atom": 69}]}, {"point": "intermediate 4", "what": "an intermediate with the bond broken and a new group on the centre", "molecules": "SiH₆NOF + SiH₃⁻ + 2 H₂O", "free_energy_at_25_C_kJ_per_mol": {"ωB97M-V": 0.2, "PBE0-D3(BJ)": 10.0, "r²SCAN-D4": 1.7, "LC-ωPBE-D3(BJ)": 23.5, "CCSD(T)": 8.2, "ωB97M-V in C-PCM": -6.7}, "energy_without_thermal_terms_by_ωB97M-V_kJ_per_mol": -69.6, "centre": "Si2", "centre's_charge": 1.39, "centre's_neighbours": [{"atoms": "Si2–Si3", "group": "SiH₃, which leaves", "length_ang": 4.46, "bond_order": 0, "charge": -0.31}, {"atoms": "Si2–N1", "group": "NH₃", "length_ang": 2.074, "bond_order": 0.39, "charge": -0.77, "hydrogen_bonds_accepted": 0, "angle_from_the_leaving_atom": 54}, {"atoms": "Si2–F4", "group": "F", "length_ang": 1.713, "bond_order": 0.48, "charge": -0.67, "hydrogen_bonds_accepted": 0, "angle_from_the_leaving_atom": 126}, {"atoms": "Si2–O7", "group": "OH", "length_ang": 1.663, "bond_order": 0.74, "charge": -0.95, "hydrogen_bonds_accepted": 0, "angle_from_the_leaving_atom": 86}, {"atoms": "Si2–H10", "group": "H", "length_ang": 1.483, "bond_order": 0.84, "charge": -0.24, "angle_from_the_leaving_atom": 45}, {"atoms": "Si2–H11", "group": "H", "length_ang": 1.484, "bond_order": 0.84, "charge": -0.25, "angle_from_the_leaving_atom": 134}]}, {"point": "saddle 5", "what": "Between the two ends of its descents, H19 moves from O7 to Si3.", "unstable_mode_per_cm": "1136i", "that_mode_mostly_changes": ["O7–H19", "Si3–H19"], "free_energy_at_25_C_kJ_per_mol": {"ωB97M-V": 9.8, "PBE0-D3(BJ)": 16.8, "r²SCAN-D4": -1.0, "LC-ωPBE-D3(BJ)": 27.9, "CCSD(T)": 18.9, "ωB97M-V in C-PCM": 5.9}, "energy_without_thermal_terms_by_ωB97M-V_kJ_per_mol": -42.4, "centre": "Si2", "centre's_charge": 1.37, "centre's_neighbours": [{"atoms": "Si2–Si3", "group": "SiH₃, which leaves", "length_ang": 4.258, "bond_order": 0, "charge": -0.02}, {"atoms": "Si2–N1", "group": "NH₃", "length_ang": 2.105, "bond_order": 0.37, "charge": -0.77, "hydrogen_bonds_accepted": 0, "angle_from_the_leaving_atom": 123}, {"atoms": "Si2–F4", "group": "F", "length_ang": 1.719, "bond_order": 0.48, "charge": -0.67, "hydrogen_bonds_accepted": 0, "angle_from_the_leaving_atom": 62}, {"atoms": "Si2–O7", "group": "OH", "length_ang": 1.647, "bond_order": 0.78, "charge": -0.95, "hydrogen_bonds_accepted": 2, "angle_from_the_leaving_atom": 36}, {"atoms": "Si2–H10", "group": "H", "length_ang": 1.487, "bond_order": 0.84, "charge": -0.25, "angle_from_the_leaving_atom": 117}, {"atoms": "Si2–H11", "group": "H", "length_ang": 1.487, "bond_order": 0.84, "charge": -0.25, "angle_from_the_leaving_atom": 119}], "other_changing_bonds": [{"atoms": "Si3–H19", "length_ang": 1.85, "bond_order": 0.54}, {"atoms": "O7–H19", "length_ang": 1.23, "bond_order": 0.4}]}, {"point": "the products' complex", "molecules": "SiH₅NOF⁻ + SiH₄ + 2 H₂O", "free_energy_at_25_C_kJ_per_mol": {"ωB97M-V": -82.1, "PBE0-D3(BJ)": -58.5, "r²SCAN-D4": -78.8, "LC-ωPBE-D3(BJ)": -65.7, "CCSD(T)": -73.7, "ωB97M-V in C-PCM": -79.6}, "energy_without_thermal_terms_by_ωB97M-V_kJ_per_mol": -139.5, "centre": "Si2", "centre's_charge": 1.35, "centre's_neighbours": [{"atoms": "Si2–Si3", "group": "SiH₄, which leaves", "length_ang": 4.052, "bond_order": 0, "charge": 0.57}, {"atoms": "Si2–N1", "group": "NH₃", "length_ang": 2.175, "bond_order": 0.32, "charge": -0.77, "hydrogen_bonds_accepted": 0}, {"atoms": "Si2–F4", "group": "F", "length_ang": 1.737, "bond_order": 0.46, "charge": -0.68, "hydrogen_bonds_accepted": 0}, {"atoms": "Si2–O7", "group": "O", "length_ang": 1.61, "bond_order": 0.91, "charge": -1.07, "hydrogen_bonds_accepted": 2}, {"atoms": "Si2–H10", "group": "H", "length_ang": 1.491, "bond_order": 0.82, "charge": -0.27}, {"atoms": "Si2–H11", "group": "H", "length_ang": 1.493, "bond_order": 0.83, "charge": -0.26}], "imaginary_modes_counted_as_real_per_cm": ["13i"]}], "barrier": {"at_25_C_kJ_per_mol": {"ωB97M-V": 66.8, "PBE0-D3(BJ)": 70.6, "r²SCAN-D4": 61.2, "LC-ωPBE-D3(BJ)": 74.3, "CCSD(T)": 78.3, "ωB97M-V in C-PCM": 62.3}, "range_over_the_methods_kJ_per_mol": 17.1, "that_range_as_percent_of_ωB97M-V's_barrier": 26, "by_ωB97M-V_it_runs": "from the separate reactants to saddle 3", "its_parts_by_ωB97M-V_kJ_per_mol": {"energy_in_a_vacuum": -39.3, "the_continuum": 32.9, "zero_point_energy": 14.9, "thermal_enthalpy": -5.3, "minus_T_times_entropy": 63.6}, "the_same_rise_by_the_structures'_B3LYP-D4_kJ_per_mol": 85.9, "the_same_rise_in_repeats_kJ_per_mol": {"ωB97M-V/def2-QZVPPD": 69.6, "ωB97M-V by Psi4": 66.8}}, "rates": [{"celsius": 25, "barrier_by_ωB97M-V_kJ_per_mol": 66.8, "log10_of_the_rate_per_second_with_1_mol_per_L_of_etchant": {"ωB97M-V": 1.1, "PBE0-D3(BJ)": 0.4, "r²SCAN-D4": 2.1, "LC-ωPBE-D3(BJ)": -0.2, "CCSD(T)": -0.9, "ωB97M-V in C-PCM": 1.9}, "log10_of_the_dilute_rate_constant_from_the_separate_reactants_by_ωB97M-V_L_per_mol_s": 1.1}, {"celsius": 80, "barrier_by_ωB97M-V_kJ_per_mol": 78.1, "log10_of_the_rate_per_second_with_1_mol_per_L_of_etchant": {"ωB97M-V": 1.3, "PBE0-D3(BJ)": 0.8, "r²SCAN-D4": 2.1, "LC-ωPBE-D3(BJ)": 0.2, "CCSD(T)": -0.4, "ωB97M-V in C-PCM": 2.0}}], "another_path": {"mechanism": "associative: the centre takes a new group, and the bond breaks afterwards", "points": ["the reactants' complex", "saddle 1", "intermediate 1", {"point": "held point 1", "what": "No lower saddle was found for this part, in which Si2–Si3 breaks. In its place this is the structure relaxed with Si2–Si3 held apart, from which DFT falls to the bonded side when it's let go.", "force_left_on_that_bond_eV_per_ang": 0.08, "free_energy_at_25_C_kJ_per_mol": {"ωB97M-V": 59.0, "PBE0-D3(BJ)": 69.7, "r²SCAN-D4": 66.3, "LC-ωPBE-D3(BJ)": 84.8, "CCSD(T)": 64.9, "ωB97M-V in C-PCM": 57.0}, "energy_without_thermal_terms_by_ωB97M-V_kJ_per_mol": 4.8, "centre": "Si2", "centre's_charge": 1.39, "centre's_neighbours": [{"atoms": "Si2–Si3", "group": "SiH₃, which leaves", "length_ang": 3.817, "bond_order": 0.06, "charge": -0.33}, {"atoms": "Si2–N1", "group": "NH₂", "length_ang": 1.72, "bond_order": 0.81, "charge": -1.03, "hydrogen_bonds_accepted": 1, "angle_from_the_leaving_atom": 77}, {"atoms": "Si2–F4", "group": "F", "length_ang": 1.633, "bond_order": 0.61, "charge": -0.6, "hydrogen_bonds_accepted": 0, "angle_from_the_leaving_atom": 173}, {"atoms": "Si2–H10", "group": "H", "length_ang": 1.48, "bond_order": 0.86, "charge": -0.2, "angle_from_the_leaving_atom": 69}, {"atoms": "Si2–H11", "group": "H", "length_ang": 1.473, "bond_order": 0.88, "charge": -0.2, "angle_from_the_leaving_atom": 79}], "other_imaginary_modes_counted_as_real_per_cm": ["20i"]}, {"point": "intermediate 5", "what": "an intermediate with the bond broken and a new group on the centre", "molecules": "SiH₄NF + SiH₃⁻ + 3 H₂O", "free_energy_at_25_C_kJ_per_mol": {"ωB97M-V": 48.5, "PBE0-D3(BJ)": 57.8, "r²SCAN-D4": 54.9, "LC-ωPBE-D3(BJ)": 74.1, "CCSD(T)": 55.9, "ωB97M-V in C-PCM": 44.6}, "energy_without_thermal_terms_by_ωB97M-V_kJ_per_mol": -11.3, "centre": "Si2", "centre's_charge": 1.37, "centre's_neighbours": [{"atoms": "Si2–Si3", "group": "SiH₃, which leaves", "length_ang": 4.038, "bond_order": 0, "charge": -0.29}, {"atoms": "Si2–N1", "group": "NH₂", "length_ang": 1.709, "bond_order": 0.88, "charge": -1.02, "hydrogen_bonds_accepted": 1, "angle_from_the_leaving_atom": 121}, {"atoms": "Si2–F4", "group": "F", "length_ang": 1.638, "bond_order": 0.59, "charge": -0.6, "hydrogen_bonds_accepted": 0, "angle_from_the_leaving_atom": 126}, {"atoms": "Si2–H10", "group": "H", "length_ang": 1.472, "bond_order": 0.9, "charge": -0.18, "angle_from_the_leaving_atom": 65}, {"atoms": "Si2–H11", "group": "H", "length_ang": 1.471, "bond_order": 0.9, "charge": -0.18, "angle_from_the_leaving_atom": 51}]}, {"point": "saddle 6", "what": "Between the two ends of its descents, H15 moves from O5 to Si3.", "unstable_mode_per_cm": "1308i", "that_mode_mostly_changes": ["O5–H15", "Si3–H15"], "free_energy_at_25_C_kJ_per_mol": {"ωB97M-V": 69.8, "PBE0-D3(BJ)": 74.4, "r²SCAN-D4": 61.2, "LC-ωPBE-D3(BJ)": 90.0, "CCSD(T)": 79.4, "ωB97M-V in C-PCM": 64.0}, "energy_without_thermal_terms_by_ωB97M-V_kJ_per_mol": 26.2, "centre": "Si2", "centre's_charge": 1.35, "centre's_neighbours": [{"atoms": "Si2–Si3", "group": "SiH₃, which leaves", "length_ang": 4.561, "bond_order": 0, "charge": 0.03}, {"atoms": "Si2–N1", "group": "NH₂", "length_ang": 1.685, "bond_order": 0.95, "charge": -1.04, "hydrogen_bonds_accepted": 0, "angle_from_the_leaving_atom": 51}, {"atoms": "Si2–F4", "group": "F", "length_ang": 1.649, "bond_order": 0.56, "charge": -0.6, "hydrogen_bonds_accepted": 1, "angle_from_the_leaving_atom": 65}, {"atoms": "Si2–H10", "group": "H", "length_ang": 1.475, "bond_order": 0.9, "charge": -0.19, "angle_from_the_leaving_atom": 137}, {"atoms": "Si2–H11", "group": "H", "length_ang": 1.476, "bond_order": 0.9, "charge": -0.18, "angle_from_the_leaving_atom": 108}], "other_changing_bonds": [{"atoms": "Si3–H15", "length_ang": 1.809, "bond_order": 0.6}, {"atoms": "O5–H15", "length_ang": 1.285, "bond_order": 0.36}]}, "the products' complex"], "barrier_at_25_C_kJ_per_mol": {"ωB97M-V": 69.8, "PBE0-D3(BJ)": 74.4, "r²SCAN-D4": 66.3, "LC-ωPBE-D3(BJ)": 90.0, "CCSD(T)": 79.4, "ωB97M-V in C-PCM": 64.0}}, "other_minima": [{"point": "intermediate 6", "what": "an adduct", "molecules": "Si₂H₉NO + F⁻ + 2 H₂O", "free_energy_at_25_C_kJ_per_mol": {"ωB97M-V": 20.6, "PBE0-D3(BJ)": 22.9, "r²SCAN-D4": 20.7, "LC-ωPBE-D3(BJ)": 22.1, "CCSD(T)": 26.8, "ωB97M-V in C-PCM": 22.0}, "energy_without_thermal_terms_by_ωB97M-V_kJ_per_mol": -48.8, "centre": "Si2", "centre's_charge": 0.83, "centre's_neighbours": [{"atoms": "Si2–Si3", "group": "SiH₃, which leaves", "length_ang": 2.343, "bond_order": 0.97, "charge": 0.34}, {"atoms": "Si2–N1", "group": "NH₃", "length_ang": 2.337, "bond_order": 0.27, "charge": -0.79, "hydrogen_bonds_accepted": 0, "angle_from_the_leaving_atom": 82}, {"atoms": "Si2–O7", "group": "OH", "length_ang": 1.739, "bond_order": 0.59, "charge": -0.92, "hydrogen_bonds_accepted": 1, "angle_from_the_leaving_atom": 98}, {"atoms": "Si2–H10", "group": "H", "length_ang": 1.486, "bond_order": 0.89, "charge": -0.19, "angle_from_the_leaving_atom": 119}, {"atoms": "Si2–H11", "group": "H", "length_ang": 1.484, "bond_order": 0.91, "charge": -0.17, "angle_from_the_leaving_atom": 118}]}], "ways_into_side_wells": [{"from": "intermediate 3", "to": "intermediate 6", "point": "saddle 7", "what": "Between the two ends of its descents, Si2–F4 breaks.", "unstable_mode_per_cm": "126i", "that_mode_mostly_changes": ["Si2–F4"], "free_energy_at_25_C_kJ_per_mol": {"ωB97M-V": 51.4, "PBE0-D3(BJ)": 55.5, "r²SCAN-D4": 48.0, "LC-ωPBE-D3(BJ)": 57.6, "CCSD(T)": 61.4, "ωB97M-V in C-PCM": 46.4}, "energy_without_thermal_terms_by_ωB97M-V_kJ_per_mol": -25.7, "centre": "Si2", "centre's_charge": 0.91, "centre's_neighbours": [{"atoms": "Si2–Si3", "group": "SiH₃, which leaves", "length_ang": 2.384, "bond_order": 0.89, "charge": 0.25}, {"atoms": "Si2–N1", "group": "NH₃", "length_ang": 2.065, "bond_order": 0.4, "charge": -0.76, "hydrogen_bonds_accepted": 0, "angle_from_the_leaving_atom": 93}, {"atoms": "Si2–F4", "group": "F", "length_ang": 2.421, "bond_order": 0.13, "charge": -0.75, "hydrogen_bonds_accepted": 1, "angle_from_the_leaving_atom": 169}, {"atoms": "Si2–O7", "group": "OH", "length_ang": 1.773, "bond_order": 0.56, "charge": -0.91, "hydrogen_bonds_accepted": 1, "angle_from_the_leaving_atom": 98}, {"atoms": "Si2–H10", "group": "H", "length_ang": 1.496, "bond_order": 0.83, "charge": -0.23, "angle_from_the_leaving_atom": 103}, {"atoms": "Si2–H11", "group": "H", "length_ang": 1.492, "bond_order": 0.83, "charge": -0.23, "angle_from_the_leaving_atom": 103}]}], "net_reaction": {"about": "That bond's reaction with the neutral reagent, between separate molecules in the continuum with no explicit water, each at 1 mol/L but for water, which is pure. Against eight measured equilibria, ωB97M-V's net reactions are 28 kJ/mol (109%) too favourable for the four in which HF replaces a borate's OH, and 6 (47%) off on average for the rest. Against the NBS tables (Wagman et al., J. Phys. Chem. Ref. Data 11, Suppl. 2, 1982), ωB97M-V in SMD hydrates a lone HF 14 kJ/mol (43%) too weakly, and a water 4 kJ/mol (16%) too strongly, which by itself makes the side with HF too high.", "smiles": "F + N[SiH2][SiH3] >> N[SiH2]F + [SiH4]", "free_energy_at_25_C_kJ_per_mol": {"ωB97M-V": -156.1, "PBE0-D3(BJ)": -132.1, "r²SCAN-D4": -148.7, "LC-ωPBE-D3(BJ)": -141.3, "CCSD(T)": -150.2, "ωB97M-V in C-PCM": -157.0}, "energy_without_thermal_terms_by_ωB97M-V_kJ_per_mol": -151.7}, "other_saddles_or_held_points": {"about": "These are the structures' own B3LYP-D4 energies, with no thermal terms, above the reactants' complex. None is on the paths above.", "list": [{"between": ["the products' complex", "an intermediate with the bond broken and a new group on the centre"], "is_a_saddle": true, "energy_kJ_per_mol": 44.1, "changing_bonds_ang": ["Si–H 1.91", "O–H 1.18"]}, {"between": ["intermediate 5", "an intermediate with the bond broken and a new group on the centre"], "is_a_saddle": false, "energy_kJ_per_mol": 55.0, "changing_bonds_ang": ["Si–O 2.72"]}, {"between": ["intermediate 3", "intermediate 1"], "is_a_saddle": true, "energy_kJ_per_mol": 65.6, "changing_bonds_ang": ["Si–O 2.72", "O–H 1.81"]}, {"between": ["intermediate 6", "an adduct"], "is_a_saddle": true, "energy_kJ_per_mol": 67.3, "changing_bonds_ang": ["N–H 1.34", "F–H 1.20", "O–H 1.18", "O–H 1.15"]}]}, "starts_in_the_search": 9311, "series": ["Si–SiH₃, with H or NH₂ on the centre, in which what changes is the number of NH₂ groups on the centre", "SiH₂(NH₂)–SiH₃ with each etchant"], "structures_ang": {"the separate cluster": ["N -1.216 -0.726 1.292", "Si -0.247 0.574 0.681", "Si 0.958 0.098 -1.290", "H -2.019 -1.020 0.734", "H -0.733 -1.554 1.643", "H -1.149 1.726 0.414", "H 0.721 0.958 1.743", "H 0.033 -0.290 -2.392", "H 1.900 -1.036 -1.072", "H 1.752 1.271 -1.752"], "the reactants' complex": ["N -1.453 -1.512 0.057", "Si -0.002 -2.395 -0.310", "Si 1.821 -0.914 -0.289", "F -0.842 2.409 0.725", "O -1.063 0.296 2.282", "O 1.595 3.152 0.292", "O -1.484 1.178 -1.463", "H -2.310 -2.055 0.170", "H -1.642 -0.695 -0.537", "H 0.172 -3.439 0.734", "H -0.018 -3.103 -1.625", "H 3.049 -1.623 -0.742", "H 1.584 0.233 -1.208", "H 2.067 -0.374 1.073", "H -0.970 1.120 1.736", "H -1.207 -0.407 1.606", "H 0.656 2.852 0.459", "H 1.929 2.547 -0.385", "H -0.654 1.062 -1.947", "H -1.226 1.667 -0.629"], "saddle 1": ["N 0.907 0.181 1.999", "Si 0.556 -0.869 0.673", "Si 0.069 -2.884 1.877", "F 0.975 0.938 -0.474", "O -1.757 2.251 -2.706", "O -0.903 2.697 -0.051", "O 0.441 0.495 -2.984", "H 1.107 -0.187 2.925", "H 1.333 1.091 1.845", "H -0.743 -0.723 -0.038", "H 1.628 -1.394 -0.221", "H 1.201 -3.416 2.702", "H -0.289 -3.999 0.943", "H -1.086 -2.789 2.827", "H -1.044 1.608 -2.917", "H -1.573 2.477 -1.768", "H -1.496 2.313 0.613", "H -0.177 2.024 -0.165", "H 0.172 -0.433 -3.058", "H 0.677 0.618 -2.023"], "intermediate 1": ["N -1.462 0.980 0.936", "Si -0.017 1.343 -0.010", "Si 0.567 0.024 -1.869", "F 0.864 0.034 1.148", "O 3.516 -0.069 0.869", "O -2.634 -1.351 -0.044", "O -0.240 -2.447 1.020", "H -2.175 1.709 0.947", "H -1.319 0.628 1.882", "H 1.036 2.288 0.472", "H -0.748 2.366 -0.913", "H 1.277 0.879 -2.870", "H 1.426 -1.177 -1.657", "H -0.667 -0.460 -2.563", "H 2.536 -0.017 0.972", "H 3.791 0.847 0.718", "H -2.605 -1.324 -1.012", "H -2.261 -0.467 0.249", "H -1.105 -2.204 0.625", "H 0.218 -1.581 1.099"], "saddle 2": ["N 0.260 0.342 -2.105", "Si 0.465 -1.144 -0.925", "Si -1.700 -0.915 -0.018", "F 0.697 -2.473 0.360", "O 0.747 1.588 1.917", "O 1.319 -1.067 2.656", "O 0.043 2.301 -0.543", "H 0.122 1.379 -1.341", "H -0.543 0.273 -2.738", "H 1.689 -0.510 -0.363", "H 0.658 -2.168 -1.990", "H -2.434 -2.213 -0.079", "H -1.675 -0.521 1.418", "H -2.556 0.085 -0.722", "H 0.037 1.904 2.495", "H 0.454 1.843 0.986", "H 1.080 0.485 -2.702", "H 1.111 -1.623 1.875", "H -0.884 2.583 -0.550", "H 1.109 -0.150 2.368"], "intermediate 2": ["N 1.117 -1.230 -0.076", "Si 1.367 0.379 -1.307", "Si 1.544 1.835 0.537", "F 1.550 1.741 -2.403", "O -2.265 -2.610 -0.412", "O -2.394 1.400 0.311", "O -1.321 -0.793 1.190", "H 1.900 -1.378 0.567", "H 1.021 -2.094 -0.619", "H 2.582 -0.297 -1.834", "H 0.045 0.018 -1.880", "H 2.772 2.672 0.425", "H 0.390 2.781 0.569", "H 1.590 1.154 1.861", "H -1.926 -1.900 0.238", "H -3.043 -2.213 -0.830", "H 0.240 -1.124 0.498", "H -1.701 2.074 0.354", "H -1.506 -0.972 2.123", "H -1.963 0.555 0.689"], "saddle 3": ["N 0.400 -1.694 0.715", "Si 0.222 -0.745 -1.127", "Si -2.099 -0.543 -0.767", "F 0.130 0.154 -2.620", "O -0.115 0.612 2.596", "O 2.223 2.550 -0.561", "O 0.035 1.348 0.149", "H -0.279 -2.445 0.869", "H 0.291 -1.023 1.491", "H 1.626 -0.315 -0.884", "H 0.378 -2.103 -1.777", "H -2.506 -0.674 0.665", "H -2.663 0.756 -1.242", "H -2.896 -1.594 -1.486", "H -0.069 0.972 1.632", "H 0.650 0.996 3.047", "H 1.330 -2.113 0.805", "H 2.699 1.893 -1.089", "H -0.718 1.891 -0.125", "H 1.359 2.077 -0.292"], "intermediate 3": ["N -0.901 -2.072 -0.277", "Si -0.491 -0.029 -0.316", "Si -2.561 0.375 0.933", "F 0.991 -0.531 -1.268", "O 2.498 2.353 0.345", "O 3.440 -0.267 -0.297", "O -0.037 1.695 -0.354", "H -0.156 -2.577 -0.763", "H -1.780 -2.311 -0.744", "H -1.228 -0.003 -1.650", "H 0.319 -0.266 0.946", "H -3.482 1.377 0.281", "H -2.382 0.948 2.317", "H -3.485 -0.793 1.186", "H 2.960 1.504 0.186", "H 1.561 2.149 0.088", "H -0.949 -2.449 0.673", "H 3.514 -0.815 0.499", "H -0.353 2.138 -1.154", "H 2.522 -0.427 -0.631"], "saddle 4": ["N 0.024 -0.224 -2.363", "Si 0.135 -0.762 -0.404", "Si -2.774 -0.090 -0.268", "F 0.087 -1.264 1.266", "O 2.462 1.768 1.486", "O 2.166 -0.613 2.956", "O 0.375 0.896 -0.005", "H -0.915 0.102 -2.612", "H 0.239 -1.015 -2.979", "H 1.554 -1.174 -0.625", "H -0.703 -1.933 -0.799", "H -3.897 0.911 0.011", "H -3.244 -0.544 -1.648", "H -3.327 -1.257 0.539", "H 2.173 2.560 1.963", "H 1.680 1.499 0.937", "H 0.673 0.532 -2.597", "H 1.418 -0.930 2.411", "H -0.500 1.282 0.183", "H 2.373 0.257 2.548"], "intermediate 4": ["N -0.203 -1.263 -0.616", "Si -0.853 -1.813 1.275", "Si -1.563 2.109 -0.727", "F -1.477 -2.297 2.795", "O 2.566 -0.155 0.473", "O 1.743 1.819 -1.206", "O 0.471 -1.080 1.963", "H 0.741 -1.584 -0.850", "H -0.833 -1.662 -1.318", "H -2.056 -1.011 0.949", "H -0.736 -3.209 0.781", "H -2.661 1.186 -1.254", "H -2.112 2.253 0.690", "H -2.133 3.412 -1.284", "H 3.234 0.236 1.056", "H 2.297 0.578 -0.141", "H -0.223 -0.240 -0.756", "H 0.743 1.879 -1.086", "H 1.193 -0.724 1.391", "H 1.861 1.566 -2.135"], "saddle 5": ["N 1.823 -1.741 -0.503", "Si -0.281 -1.703 -0.436", "Si -2.539 1.799 0.444", "F -1.994 -1.834 -0.416", "O 1.444 0.697 1.919", "O 1.337 1.494 -1.681", "O -0.174 -0.094 -0.099", "H 2.195 -1.105 -1.215", "H 2.180 -2.677 -0.721", "H -0.118 -2.694 0.661", "H -0.187 -2.163 -1.847", "H -2.191 3.238 0.769", "H -3.455 1.474 1.607", "H -3.561 2.009 -0.655", "H 0.834 0.401 1.193", "H 0.858 0.917 2.657", "H 2.240 -1.461 0.389", "H 0.787 0.909 -1.095", "H -1.160 0.612 0.105", "H 1.962 1.921 -1.077"], "the products' complex": ["N 1.548 0.468 -1.753", "Si 1.168 -1.312 -0.561", "Si -2.475 0.421 -0.188", "F 0.920 -2.880 0.143", "O -0.387 -1.263 2.819", "O 0.932 2.166 1.006", "O 0.847 -0.394 0.722", "H 1.815 0.237 -2.714", "H 2.299 1.041 -1.360", "H 0.141 -1.559 -1.613", "H 2.581 -1.629 -0.925", "H -2.139 1.050 1.112", "H -1.575 0.932 -1.248", "H -3.876 0.775 -0.539", "H -1.163 -0.690 2.895", "H 0.090 -0.943 1.974", "H 0.716 1.062 -1.805", "H 0.033 2.417 1.259", "H -2.366 -1.052 -0.086", "H 0.890 1.155 0.863"], "held point 1": ["N 1.338 -1.589 -0.687", "Si -0.363 -1.814 -0.803", "Si 0.040 -0.166 2.617", "F -0.562 -2.689 -2.168", "O 0.437 2.130 0.091", "O -2.086 2.309 -1.155", "O 1.912 0.955 -1.974", "H 1.661 -1.166 0.186", "H 1.918 -2.406 -0.896", "H -1.001 -2.622 0.261", "H -1.068 -0.537 -1.011", "H -1.354 -0.639 3.034", "H 0.356 0.592 3.908", "H 0.776 -1.455 2.990", "H 0.343 1.407 0.772", "H -0.460 2.211 -0.302", "H 1.420 1.441 -1.271", "H -2.788 2.634 -0.570", "H -2.326 1.385 -1.329", "H 1.807 0.019 -1.694"], "intermediate 5": ["N 2.365 -0.600 -0.928", "Si 2.079 0.062 0.621", "Si -1.672 0.936 1.837", "F 3.456 0.477 1.403", "O -1.623 -1.982 0.191", "O -1.137 1.626 -1.801", "O -0.313 -1.020 -2.049", "H -1.276 1.721 -0.842", "H 2.787 -1.528 -0.998", "H 1.446 -0.958 1.472", "H 1.327 1.319 0.478", "H -2.821 1.479 2.687", "H -1.531 2.183 0.953", "H -0.542 1.299 2.800", "H -2.548 -2.231 0.034", "H -1.680 -1.128 0.724", "H -0.855 0.687 -1.913", "H 2.737 0.005 -1.662", "H -0.805 -1.419 -1.291", "H 0.607 -0.929 -1.713"], "saddle 6": ["N 0.183 -1.658 -1.077", "Si -1.497 -1.746 -1.179", "Si 1.167 1.955 -1.229", "F -2.273 -0.334 -0.823", "O 0.737 1.058 1.698", "O -1.954 1.059 1.758", "O 1.423 -1.508 1.703", "H -2.160 0.650 0.902", "H 0.658 -1.642 -0.167", "H -2.014 -2.692 -0.171", "H -1.920 -2.037 -2.562", "H 1.779 3.305 -1.539", "H 2.030 1.042 -2.072", "H -0.098 2.008 -2.056", "H 0.952 1.472 0.501", "H 1.218 1.679 2.267", "H -0.957 1.088 1.777", "H 0.736 -1.204 -1.801", "H 1.181 -0.536 1.768", "H 0.810 -1.959 2.302"], "intermediate 6": ["N 0.416 -2.332 -0.913", "Si -0.186 -0.105 -1.284", "Si -1.734 -0.576 0.410", "F 0.873 1.808 2.504", "O -0.388 3.205 0.737", "O 2.203 -0.255 1.846", "O -0.622 1.558 -1.546", "H -0.324 -3.018 -1.089", "H 1.173 -2.544 -1.568", "H 1.251 0.046 -0.933", "H -0.430 -0.670 -2.634", "H -2.573 0.593 0.788", "H -1.052 -1.067 1.638", "H -2.651 -1.661 -0.041", "H 0.102 2.646 1.409", "H -0.466 2.640 -0.061", "H 0.780 -2.518 0.026", "H 1.669 0.565 2.095", "H -0.156 2.004 -2.270", "H 2.114 -0.319 0.884"], "saddle 7": ["N -0.915 -2.014 -0.242", "Si -0.646 0.033 -0.209", "Si -2.682 0.416 0.971", "F 1.283 -0.813 -1.401", "O 2.490 2.288 0.367", "O 3.473 -0.243 -0.322", "O -0.091 1.714 -0.314", "H -0.087 -2.342 -0.748", "H -1.745 -2.330 -0.752", "H -1.091 -0.028 -1.636", "H 0.338 -0.248 0.877", "H -3.587 1.378 0.263", "H -2.470 1.024 2.325", "H -3.532 -0.793 1.225", "H 2.927 1.428 0.172", "H 1.546 2.122 0.122", "H -0.923 -2.462 0.679", "H 3.559 -0.809 0.459", "H -0.430 2.186 -1.089", "H 2.582 -0.506 -0.747"]}, "run_times": ["search by a learned potential (OrbMol-v2) plus a model of solvation, 4 runs (10 to 20 atoms): 97 to 1,353 s each on 16 vCPUs (AMD EPYC, Intel Xeon).", "convergence of saddles, with the descents to their ends, by B3LYP-D4 in C-PCM water, in PySCF, 13 runs (20 atoms): 88 to 441 s each on 8 vCPUs (AMD EPYC, Intel Xeon).", "relaxation of the lowest candidates by B3LYP-D4 in C-PCM water, in PySCF, 11 runs (20 atoms): 25 to 393 s each on 8 vCPUs (AMD EPYC, Intel Xeon).", "vibrations by B3LYP-D4 in C-PCM water, in PySCF, 16 runs (20 atoms): 183 to 424 s each on 16 vCPUs (AMD EPYC, Intel Xeon).", "def2-TZVPD single points in PySCF, in four functionals in SMD water, and in ωB97M-V also in C-PCM and a vacuum, 22 runs (2 to 20 atoms): 11 to 459 s each on 4 vCPUs (AMD EPYC, Intel Xeon).", "relaxed scan of a bond by B3LYP-D4 in C-PCM water, in PySCF (20 atoms): 280 s on 8 vCPUs (AMD EPYC).", "search by a learned potential (OrbMol-v2) plus a model of solvation, 4 runs (2 to 10 atoms): 11 to 33 s each on 4 vCPUs (AMD EPYC, Intel Xeon).", "relaxation of the lowest candidates by B3LYP-D4 in C-PCM water, in PySCF, 5 runs (2 to 10 atoms): 12 to 149 s each on 4 vCPUs (AMD EPYC, Intel Xeon).", "vibrations by B3LYP-D4 in C-PCM water, in PySCF, 5 runs (2 to 10 atoms): 7 to 103 s each on 4 vCPUs (AMD EPYC, Intel Xeon).", "ωB97M-V/def2-QZVPPD single point in SMD water, in PySCF, 16 runs (20 atoms): 137 to 226 s each on 8 vCPUs (AMD EPYC, Intel Xeon).", "ωB97M-V/def2-QZVPPD single point in SMD water, in PySCF, 2 runs (10 atoms): 30 to 50 s each on 4 vCPUs (AMD EPYC, Intel Xeon)."]}